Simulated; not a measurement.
{"material": "amorphous Ga₄₀Sn₃₃In₂₇ oxide", "nominal_atomic_percent": {"Ga": 15.01, "In": 10.13, "O": 62.48, "Sn": 12.38}, "how_its_cells_were_made": "The learned potential PET-MAD-S 1.6 cooled 6 melts of about 98 atoms (starting temperature 3500 to 4100 K) at 76 to 90 K/ps, with its pressure corrected to DFT's, to 45% of their starting temperature, and then to 300 K in a few ps. VASP, in r²SCAN+rVV10 without spin, then relaxed each glass's atoms and volume at 0 K. Springs kept the hot anions from pairing. So fast a quench leaves more disorder than a real glass has, and the composition may really crystallise or unmix.", "cell": "Number 4 of 6. One cell's values scatter about the glass's.", "atoms_in_the_cell": {"Ga": 16, "In": 10, "O": 63, "Sn": 12}, "structure": {"method": "A learned potential's quench, last relaxed in r²SCAN+rVV10 by our DFT code.", "cubic_cell_side_angstrom": 10.814, "positions_angstrom": {"Ga": [[6.39, 3.5, 3.17], [1.6, 4.13, 4.05], [3.53, 7.05, 7.39], [3.88, 4.2, 6.25], [3.99, 3.98, 1.59], [8.81, 8.46, 7.01], [7.4, 0.15, 8.67], [4.46, 1.89, 8.55], [1.63, 1.19, 9.43], [6.7, 6.16, 6.56], [1.03, 7.6, 8.62], [9.7, 2.65, 8.79], [3.89, 1.03, 3.47], [4.94, 1.2, 0.74], [1.61, 1.84, 1.83], [9.64, 8.72, 10.2]], "In": [[5.74, 1.35, 5.86], [6.9, 7.61, 9.52], [1.51, 7.85, 4.86], [0.28, 10.43, 7.28], [10.62, 6.57, 2.55], [2.48, 6.9, 0.45], [7.55, 8.48, 3.79], [8.34, 0.24, 1.35], [7.31, 2.93, 10.55], [1.33, 4.13, 7.91]], "O": [[8.89, 2.21, 0.98], [5.4, 3.2, 9.55], [1.05, 5.99, 4.07], [0.93, 8.36, 2.72], [10.68, 1.23, 2.75], [8.22, 10.45, 3.31], [7.85, 5.0, 5.85], [6.57, 10.3, 5.34], [3.01, 9.13, 0.58], [5.33, 8.44, 3.53], [2.15, 0.01, 2.72], [8.52, 10.31, 7.26], [1.74, 7.4, 6.92], [6.47, 7.68, 5.54], [7.93, 7.11, 7.77], [9.21, 8.84, 5.26], [3.49, 4.98, 0.11], [0.72, 5.96, 0.82], [5.26, 2.3, 4.0], [3.59, 7.49, 5.16], [5.5, 6.41, 8.11], [0.42, 5.89, 8.8], [5.3, 8.78, 10.28], [2.63, 2.45, 8.55], [4.76, 2.79, 6.92], [2.95, 7.5, 9.24], [3.98, 7.07, 1.92], [7.97, 9.47, 9.7], [6.89, 8.21, 1.53], [4.89, 10.79, 2.14], [6.33, 5.87, 10.67], [10.2, 3.46, 7.18], [7.82, 1.86, 5.9], [10.34, 0.93, 5.63], [5.11, 5.32, 5.48], [6.67, 0.85, 0.2], [10.51, 3.68, 4.33], [4.36, 8.78, 7.41], [10.31, 8.65, 8.19], [9.18, 4.89, 1.47], [2.12, 4.15, 5.86], [3.37, 5.13, 7.91], [3.47, 2.19, 1.57], [1.29, 9.83, 5.5], [10.77, 1.07, 8.65], [8.68, 6.94, 3.02], [5.7, 0.51, 7.95], [8.6, 4.24, 9.54], [2.31, 2.11, 4.07], [8.1, 1.79, 8.95], [9.89, 9.8, 0.89], [8.89, 7.0, 10.65], [0.71, 8.38, 10.41], [8.11, 3.16, 3.6], [6.25, 5.41, 2.88], [1.01, 3.57, 2.14], [2.06, 10.33, 8.56], [1.28, 0.77, 0.36], [4.0, 0.67, 10.01], [5.78, 3.23, 1.4], [3.46, 4.69, 3.22], [0.32, 3.44, 9.8], [4.02, 0.06, 5.09]], "Sn": [[8.53, 0.07, 5.28], [1.12, 9.72, 1.22], [8.98, 3.48, 5.61], [9.81, 3.13, 2.47], [1.0, 0.6, 4.32], [4.82, 5.07, 9.45], [10.15, 5.19, 10.35], [3.72, 9.52, 9.3], [7.57, 6.27, 1.47], [4.93, 8.84, 1.53], [4.95, 9.11, 5.48], [4.61, 6.34, 3.76]]}}, "density": {"method": "The volume that VASP's r²SCAN+rVV10 gave after the learned potential's quench.", "known_error": "It was 4% from the measured density (root mean square) in 45 oxide glasses and dense films.", "g_per_cm3": 6.17}, "thermal_conductivity": {"method": "Calculated by the harmonic theory of Allen and Feldman, in r²SCAN+rVV10 without spin, by our plane-wave PAW DFT code. That relaxed the cell's atoms again at its volume, to 0.003 eV/Å, and found its force constants by perturbation theory, at 500 eV and Γ. They were interpolated to 4×4×4 wavevectors, with the long-ranged forces of the Born charges. A mode's diffusivity sums its couplings to the others by the heat flux, and we gave that sum's delta function a Gaussian's standard deviation of 1 meV, which is four spacings of the lower half of the modes. The modes have Bose–Einstein statistics, and the structure is frozen at every temperature. Anharmonicity, the long free paths of sound waves, any electrons' heat and a film's interfaces are left out.", "known_error": "It usually reads low, and it failed its check on films. For about 55 bulk oxide glasses at room temperature, it gave a median 0.8 of the measured value, and 0.65 to 1.1 for eight in ten. About a quarter of those were measured as diffusivities, which we multiplied by our own heat capacities. For 19 oxide and nitride films the median was 0.8 too, but that range was 0.5 to 1.6, and it predicted the changes between one laboratory's films no better than assuming none. In–Zn and In–Ga–Zn oxides read 0.45 to 0.75, and no oxide of Hf or Zr could be checked. Other temperatures are nearly unchecked, and the cold values can be much lower still, as Si₃N₄'s was at 100 K.", "at_300_k_w_per_m_k": 0.837, "along_x_y_and_z_at_300_k_w_per_m_k": [0.838, 0.822, 0.851], "by_temperature_w_per_m_k": {"100 K": 0.459, "150 K": 0.61, "200 K": 0.714, "250 K": 0.786, "300 K": 0.837, "400 K": 0.9, "500 K": 0.935, "600 K": 0.956}}, "dielectric_response": {"method": "Perturbation theory in r²SCAN+rVV10 by our DFT code, on a shifted 2×2×2 mesh, with the ions' part from the harmonic modes at Γ. One soft mode can dominate that part in a cell.", "known_error": "These weren't themselves checked against measurements. In 356 oxide cells both constants were a median 2% above those of a method in VASP, whose static constant erred by about 25% against measured oxides. That one was 1.6 to 1.8 times too high for five of nine films with much La or Zr, and only 0.4 to 0.6 of the four highest measured constants, those of Nb₂O₅, SrTa₂O₆, LaLuO₃ and a bismuth borate.", "electronic_dielectric_constant": 4.07, "static_dielectric_constant": 13.7, "mean_born_charges_e": {"Ga": 3.08, "In": 3.32, "O": -2.07, "Sn": 4.02}}, "run_times": ["r²SCAN+rVV10 relaxation, perturbation theory with a field and Allen–Feldman sums in our DFT code (101 atoms): 717 s on 16 vCPUs (AMD EPYC)."]}